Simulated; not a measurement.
{"formula": "Dy(OH)2Br", "space_group": "P2_1/m", "property": "effective masses", "method": {"name": "r²SCAN+rVV10 without spin–orbit coupling or phonons, as the bare bands' conductivity masses, averaged over each edge's carriers at 300 K", "program": "Our DFT code and BoltzTraP2 26.3.1", "known_error": "We have no test with 4f electrons in the core, and in our tests against HSE06 with spin–orbit coupling, r²SCAN's mean masses were 8% off for the electrons of 12 semiconductors and 13% off for the holes of nine, which were mostly too light."}, "notes": ["The layers lie in the ab plane.", "A carrier's mass is the harmonic mean over directions.", "The distance to the next band is the least at one k-point, among the states within 0.1 eV of the edge.", "Real 4f levels, which are left out, can lie within the gap, and then take the place of a band edge.", "The remaining notes are on the crystal's structure and ground state.", "Dy is calculated as trivalent, with its 4f electrons held in the core, so their moment and levels are left out. Its PAW file is pslibrary's, regenerated with an added f projector that was set by agreement with VASP.", "The gap in r²SCAN+rVV10 is usually too narrow, but the 4f levels that are left out, above all Pr's and Tb's, can really lie inside a wide gap, and make the real one narrower still."], "structure": {"cell": {"a": 6.173, "b": 3.674, "c": 6.871, "beta": 107.56}, "sites": [["Dy", "2e", 0.2118, 0.25, 0.392], ["O", "2e", 0.0508, 0.25, 0.6551], ["O", "2e", 0.605, 0.25, 0.4179], ["H", "2e", 0.1503, 0.25, 0.7946], ["H", "2e", 0.6203, 0.25, 0.2816], ["Br", "2e", 0.7268, 0.25, 0.9309]], "relaxed_in": "r²SCAN+rVV10", "starting_structure": "a calculated one, made by putting other elements into a structure from the Materials Project or the Crystallography Open Database and relaxing it with the learned potential PET-OMat"}, "values": {"electron_mass_mₑ": 1.0, "electron_masses_by_direction_mₑ": {"at 7° from [101]": 0.68, "along b": 1.0, "at 13° from [10−1]": 2.2}, "electron_mass_within_layers_mₑ": 1.2, "electron_density_of_states_mass_mₑ": 1.1, "effective_density_of_conduction_states_at_300_K_per_cm3": 2.8e+19, "conduction_bottom_at": "Γ", "distance_to_the_next_conduction_band_eV": 0.71, "hole_mass_mₑ": 1.5, "hole_masses_by_direction_mₑ": {"at 4° from a": 0.64, "along b": 3.1, "at 4° from the normal to the ab plane": 8.2}, "hole_mass_within_layers_mₑ": 1.1, "hole_density_of_states_mass_mₑ": 2.3, "effective_density_of_valence_states_at_300_K_per_cm3": 9e+19, "valence_top_at": "Γ", "distance_to_the_next_valence_band_eV": 0.08}, "ground_state": {"method": "r²SCAN+rVV10", "program": "our DFT code", "energy_above_hull_meV_per_atom": 0, "magnetic_order_without_4f_moments": "none"}, "run_times": {"this_property": ["Our DFT code, r²SCAN+rVV10 single point with band energies, 5 runs (12 atoms, 60 k-points): from 7 s (bands at 100 k-points) to 15 s (bands at 257 k-points) on 16 vCPUs (Intel Xeon), summing to 45 s.", "BoltzTraP2, band interpolation and Boltzmann transport (12 atoms, 3 bands, 616 irreducible k-points): 8 s on 4 vCPUs (AMD EPYC).", "Together these used 13 vCPU-minutes."]}}